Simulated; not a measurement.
{"formula": "CaSiN2", "space_group": "Pbca", "property": "the gap in a hybrid made for molecules, with unscreened exchange at long range", "method": {"name": "a long-range corrected hybrid, starting from the crystal as relaxed in r²SCAN", "program": "dft", "settings": {"hybrid": "LC-wPBE"}, "run_in": "LC-ωPBE", "as_run": ["The DFT code calculated the crystal as relaxed in r²SCAN, with no atom moved, in LC-ωPBE, which has no exact exchange at short range and 100% at long range, on PBE."], "in_general": "CAM-B3LYP (Yanai et al., 2004) and LC-ωPBE (Vydrov and Scuseria, 2006) lack a crystal's screening. Spin–orbit coupling and zero-point motion are left out. Allowing for those, in our tests CAM-B3LYP's gaps were 1 to 3 eV too wide in semiconductors and main-group oxides, and LC-ωPBE's 4 to 5, reaching 5 and 7 with partly filled d shells. CAM-B3LYP was within about 1 eV in alkali halides and alkaline-earth fluorides. The DFT code gives the levels and the moments. Our own scripts find the band edges, taking levels between the k-mesh's points from a like hybrid of shorter range."}, "notes": ["The DFT code calculated the crystal as relaxed in r²SCAN, with no atom moved, in LC-ωPBE, which has no exact exchange at short range and 100% at long range, on PBE."], "values": {"band_gap_by_LC-ωPBE_in_eV": 10.09}, "structure": {"cell": {"a": 5.121, "b": 10.196, "c": 14.788}, "sites": [["Ca", "8c", 0.1521, 0.2257, 0.1875], ["Ca", "8c", 0.241, 0.509, 0.5651], ["Si", "8c", 0.1837, 0.23, 0.4373], ["Si", "8c", 0.2272, 0.5163, 0.812], ["N", "8c", 0.0949, 0.5232, 0.2156], ["N", "8c", 0.1486, 0.7231, 0.0354], ["N", "8c", 0.1953, 0.5732, 0.4091], ["N", "8c", 0.2234, 0.1799, 0.8382]], "relaxed_in": "r²SCAN", "starting_structure": "a measured one from the Crystallography Open Database"}, "notes_on_the_results": {"notes": ["Band gap (LC-ωPBE): 10.09 eV, direct, at Γ. r²SCAN's own gap is 4.01 eV, and direct."]}, "run_times": {"this_calculation": ["LC-ωPBE single point (64 atoms, 8 k-points): 2.2 min on 32 vCPUs (AMD EPYC).", "The DFT code, double-range-separated hybrid single point with band energies (64 atoms, 8 k-points, bands at 5 k-points): 5.2 min on 32 vCPUs (AMD EPYC).", "Together these used 4.0 vCPU-hours."]}}